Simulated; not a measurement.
{"formula": "BaGa2Al2", "space_group": "P4/nmm", "property": "Bader charges", "method": {"name": "r²SCAN, with Bader's analysis of the density", "program": "our DFT code", "known_error": "In our tests on over 100 crystals, our DFT code's and VASP's mean charges of an element differed by 0.01 e in the median, and by about 0.3 e at most, in perchlorates, where our DFT code's match a calculation with all the electrons."}, "notes": ["Sites are numbered by element in the order of the structure's list, and are given only where an element's atoms differ by 0.05 e or more.", "A Bader charge is not an oxidation state: in a salt it's usually smaller, and in an alloy it also counts how the atoms share the space.", "Our own script averages the atoms' charges, and gives any maximum of the density on a bond between two like atoms of a non-metal or metalloid to those atoms.", "Electrons between the atoms, as in an electride, count as an atom's unless the density has a maximum there."], "caution": "The crystal's structure or ground state is in some doubt; see the notes after the results.", "values": {"mean_charges_e": {"Ba": 1.17, "Ga": -1.34, "Al": 0.75}, "charges_of_unlike_sites_e": {"Ga1": -1.06, "Ga2": -1.61, "Al1": 0.7, "Al2": 0.8}, "mean_basin_volumes_Å3": {"Ba": 26.1, "Ga": 27.8, "Al": 15.9}}, "structure": {"origin_choice": 2, "cell": {"a": 4.544, "c": 10.983}, "sites": [["Ba", "2c", 0.25, 0.25, 0.2474], ["Ga", "2a", 0.75, 0.25, 0], ["Ga", "2c", 0.25, 0.25, 0.6319], ["Al", "2b", 0.75, 0.25, 0.5], ["Al", "2c", 0.25, 0.25, 0.873]], "relaxed_in": "r²SCAN", "starting_structure": "a calculated one from the Alexandria database"}, "ground_state": {"method": "r²SCAN", "program": "our DFT code", "energy_above_hull_meV_per_atom": 16, "magnetic_order": "none"}, "notes_on_the_results": {"notes": ["The remaining notes are on the crystal's structure and ground state.", "The crystal lies 16 meV per atom above another structure of this formula, one from the Materials Project in space group I4/mmm."]}, "run_times": {"this_property": ["Our DFT code, r²SCAN single point with Bader charges (10 atoms, 384 k-points): 31 s on 4 vCPUs (Intel Xeon)."]}}